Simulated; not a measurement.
{"formula": "AgHg2BSe4", "space_group": "I-4", "property": "band gap under pressure", "method": {"name": "r²SCAN+rVV10, from cells of slightly less and more volume with the shape and atoms relaxed, at 0 K", "program": "dft", "known_error": "In our tests of r²SCAN on nine mostly stiff crystals without moments, the gap's dE/d ln V was on average 1.0 eV from the measured one and its dE/dP 7 meV per GPa, though a soft crystal's error per GPa can be many times that."}, "notes": ["The remaining notes are on the crystal's structure and ground state.", "r²SCAN+rVV10 puts Cu's and Ag's filled d levels too high, so such a compound's gap is typically 0.6 to 1.1 eV too narrow, and can close.", "With spin–orbit coupling a gap in r²SCAN+rVV10 is usually too narrow, so it needn't be nearer the real one than the gap without."], "caution": "Some of these results are doubtful; see the notes after them.", "values": {"gap_slope_with_pressure_meV_per_GPa": 34.9, "gap_slope_with_log_volume_eV": -2.24, "least_direct_gap_slope_with_log_volume_eV": -2.24, "hydrostatic_bulk_modulus_GPa": 64.4}, "structure": {"cell": {"a": 5.777, "c": 11.376}, "sites": [["Ag", "2a", 0, 0, 0], ["Hg", "2b", 0, 0, 0.5], ["Hg", "2c", 0, 0.5, 0.25], ["B", "2d", 0, 0.5, 0.75], ["Se", "8g", 0.1994, 0.2916, 0.8583]], "relaxed_in": "r²SCAN+rVV10", "starting_structure": "a calculated one from the Alexandria database"}, "ground_state": {"method": "r²SCAN+rVV10", "program": "dft", "energy_above_hull_meV_per_atom": 49, "band_gap_eV": 0.1, "band_gap_with_spin_orbit_eV": 0.0, "magnetic_order": "none"}, "notes_on_the_results": {"notes": ["With 1% less and more volume (steps of 0.01 in ln V), and the shape and atoms relaxed, the pressure changes by +0.66 and −0.63 GPa, which is a bulk modulus of 64.4 GPa. Each 1% of volume changes a by 0.33% and c by 0.34%.", "The r²SCAN+rVV10 gap changes by +23 meV when squeezed and by −22 meV when stretched, so dE/d ln V is −2.24 eV and dE/dP is 34.9 meV per GPa.", "The gap stays direct, so the least direct gap has nearly the same slope.", "Its elastic constants didn't settle whether the structure is mechanically stable, and these results are for it with its symmetry kept.", "Spin–orbit coupling closes the gap in r²SCAN+rVV10, so these values, which leave it out, may be far off."]}, "run_times": {"this_property": ["r²SCAN+rVV10 relaxation in a fixed cell, 5 runs (8 atoms, 200 k-points): from 8 s (1 step) to 19 s (3 steps) on 16 vCPUs (AMD EPYC), summing to 63 s.", "r²SCAN+rVV10 single point with band energies, 3 runs (8 atoms): from 7 s (128 k-points, bands at 97 k-points) to 14 s (200 k-points, bands at 150 k-points) on 16 vCPUs (AMD EPYC), summing to 33 s.", "Together these used 26 vCPU-minutes."]}}